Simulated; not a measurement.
{"formula": "Ta2O5", "space_group": "C2/m", "property": "core-level shift in X-ray photoemission", "of": {"line": "Ta 4f", "reference": "tantalum, in space group 229"}, "method": {"name": "r²SCAN without spin–orbit coupling, with a core electron taken out of one atom in a supercell of 63 atoms, and the valence electrons relaxed (ΔSCF). Our own script subtracts the reference crystal's result", "program": "VASP 6.6.1, with our DFT code and pydefect 0.10.1 for a charged supercell's images", "known_error": "In our tests on 16 lines of oxides with a gap, 11 shifts were 0.4 to 1.5 eV above the measured ones, by 1.1 on average, and the others, which were Ti's and those of the narrow-gap Bi₂O₂Se, were up to 0.8 below them."}, "notes": ["The hole leaves the supercell charged. The screening part includes a correction of +0.46 eV for its periodic images, with the electrons' permittivity of 4.3 to 5.5 that our DFT code gives in r²SCAN.", "Counted from the valence band's top, as the known error's measurements of such crystals are too, a shift tells as much of that top as of the atom's charge. Counted from the Fermi level, as most spectra are, the line would lie higher by up to that top's real distance from the conduction band. The top is r²SCAN's, whose error differs between kinds of state, so a small shift between two crystals with unlike tops may be the functional's.", "A positive shift is a higher binding energy than the reference's. The initial-state part is from the level's depth in the ground state, and the screening part is positive where the hole is screened less well than in the reference. Satellites, vibrations and surfaces are left out.", "The level's depth is from the crystal's own cell, and the screening part from two runs of the supercell with the same settings, with the hole and without. There the hole's atom is a species of its own, and the others may have softer PAW files.", "The reference was calculated at its measured structure.", "The remaining notes are on the crystal's structure and ground state.", "The gap in r²SCAN is typically 20 to 30% too narrow, by our tests."], "caution": "The crystal's structure or ground state is in some doubt; see the notes after the results.", "values": {"binding_energy_from_the_valence_band_top_eV": 24.01, "binding_energy_shift_eV": 2.41, "initial_state_part_eV": 0.54, "screening_part_eV": 1.86, "counted_from": "the valence band's top", "reference_counted_from": "the Fermi level"}, "structure": {"cell": {"a": 12.996, "b": 3.836, "c": 3.879, "beta": 90.36}, "sites": [["Ta", "4i", 0.1459, 0, 0.0296], ["O", "2a", 0, 0, 0], ["O", "4i", 0.1491, 0, 0.5081], ["O", "4i", 0.3148, 0, 0.9983]], "relaxed_in": "r²SCAN", "starting_structure": "a calculated one from the Open Quantum Materials Database"}, "ground_state": {"method": "r²SCAN", "program": "our DFT code", "energy_above_hull_meV_per_atom": 14, "magnetic_order": "none"}, "notes_on_the_results": {"notes": ["The remaining notes are on the crystal's structure and ground state.", "The crystal lies 14 meV per atom above another structure of this formula, one built by analogy with a form of Nb₂O₅, in space group C2/c."]}, "run_times": {"this_property": ["Our DFT code, r²SCAN DFPT permittivity and Born charges with their ground state (7 atoms, 216 k-points, further k-points of its own for the field's response): 10 s on 16 vCPUs (AMD EPYC).", "pydefect, image-charge correction: 3 s on 4 vCPUs (AMD EPYC).", "Its runs, timed or not, include those on its reference."]}}